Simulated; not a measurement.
{"material": "Rh₃Se₈ on 6H-SiC(000-1)", "family": "contacts to silicon carbide", "design": {"semiconductor": "6H-SiC", "face": "(000-1)", "contact": "Rh3Se8"}, "name": "Rh₃Se₈ on 6H-SiC(000-1)", "semiconductor": "6H-SiC", "semiconductor_face": "(000-1)", "contact": "Rh3Se8", "contact_structure": "relaxed from COD 9008145", "contact_space_group": "R-3", "spin": "none, so any magnetic order is left out", "terminating_element": null, "segregated_element": null, "method": "Periodic cells of alternating semiconductor and contact, each with two interfaces and its own orientation of the contact, which takes the strain. The learned potential PET-MAD chose each cell's endings and arrangement. Our DFT code then relaxed all but the semiconductor's middle in r²SCAN (PAW, 480 eV). A barrier joins r²SCAN's Fermi level to the bulk's HSE06 band edges through the electrostatic potential in that middle, with spin–orbit coupling in the valence edge. It is the named face's, and the interface energy is the mean of that face's and the opposite one's. The interface energy is against the bulk semiconductor and the strained contact, whose strain energy is the learned potential's, at the chemical potentials given, which are in the middle of any range that is left free, and against the pure element for any added atoms. That with no reservoir has each cell at the potentials that favour it least, of those that the two crystals allow. A relaxation has settled once its forces are under 0.12 eV/Å and the next step promises under 0.03 eV, or once they are under 0.35 eV/Å and two steps have gained under 0.03 eV.", "check_against_measurements": {"summary": "This method failed its comparison with measurements on such contacts. Against 8 published barriers of cleanly laid or reacted contacts on bare 6H-SiC, it was 0.39 eV off (root mean square), and 0.18 eV too high on average. Seven more, on oxygen-covered 3C-SiC, were 0.71 eV too low. Over all 15, the difference between two contacts was 0.51 eV off, which is worse than the 0.41 eV of predicting none, and had the right sign in only 12 of 23 pairs that differ by 0.2 eV or more. Most compounds, and interface energies, are unchecked. The calculated gaps are 0.11 to 0.14 eV under the measured ones in Hara's thesis (Kyoto University). So these values are this method's, and aren't known to be a real contact's.", "properties": {}}, "notes": ["on this polar face the barrier is rough, as the potential's slope in the semiconductor's middle is followed in a straight line to the face", "every interface is clean and at 0 K; the search lets the outer 3 to 4 Å of each crystal mix, which for a reactive metal can take up most or all of the contact, as that may be only 11 Å thick", "the search is short and can miss the lowest arrangement, and the barriers have no image lowering or band bending", "the k-mesh is shifted to leave out the zone's centre, so states at a band's very edge aren't sampled; a negative barrier means that the Fermi level lies in the band, and its size is rough", "VASP supplied the band edges' small steps from the k-mesh to the true extrema, and the spin–orbit shift", "the search could add or remove outer atoms, so the element that meets the contact needn't be the one that usually ends this face"], "electron_barrier_eV": 1.59, "hole_barrier_eV": 1.32, "hse06_band_gap_eV": 2.91, "interface_energy_J_per_m2": 1.29, "interface_energy_with_no_reservoir_J_per_m2": 1.89, "values_are": "means over the cells", "cells_without_a_result": 0, "barrier_standard_error_eV": 0.14, "barrier_standard_error_is": "from the 0.27 eV by which such a contact's cells usually scatter", "chemical_potentials_against_the_elements_eV": {"Si": -0.36, "C": -0.36, "Rh": -0.84, "Se": -0.31}, "cells": [{"contact_face": "(02-21)", "contact_strains_percent": [-3.4, -5.0], "area_angstrom2": 57.4, "formula": "C63Rh11Se29Si70", "electron_barrier_eV": 1.76, "hole_barrier_eV": 1.15, "interface_energy_J_per_m2": 1.16, "rough_electron_barrier_at_the_opposite_face_eV": 0.35, "k_mesh": [4, 4, 1], "largest_force_eV_per_angstrom": 0.098, "relaxation_settled": true, "thickest_mixed_layer_angstrom": 0.0, "contact_atoms": 40, "contact_atoms_over_3.6_angstrom_from_the_semiconductors": 27, "structure_from_the_learned_potential": {"lattice_angstrom": [[6.153, 5.329, 0.0], [-7.692, 2.664, 0.0], [3.169, -0.088, 38.863]], "species": ["Se", "Se", "Se", "Rh", "Se", "Se", "Se", "Se", "Rh", "Se", "Si", "Si", "Si", "Si", "Si", "Si", "Si", "C", "C", "C", "C", "C", "C", "C", "Si", "Si", "Si", "Si", "Si", "Si", "Si", "C", "C", "C", "C", "C", "C", "C", "Si", "Si", "Si", "Si", "Si", "Si", "Si", "C", "C", "C", "C", "C", "C", "C", "Si", "Si", "Si", "Si", "Si", "Si", "Si", "C", "C", "C", "C", "C", "C", "C", "Si", "Si", "Si", "Si", "Si", "Si", "Si", "C", "C", "C", "C", "C", "C", "C", "Si", "Si", "Si", "Si", "Si", "Si", "Si", "C", "C", "C", "C", "C", "C", "C", "Si", "Si", "Si", "Si", "Si", "Si", "Si", "C", "C", "C", "C", "C", "C", "C", "Si", "Si", "Si", "Si", "Si", "Si", "Si", "C", "C", "C", "C", "C", "C", "C", "Si", "Si", "Si", "Si", "Si", "Si", "Si", "C", "C", "C", "C", "C", "C", "C", "Si", "Si", "Si", "Si", "Si", "Si", "Si", "Se", "Rh", "Rh", "Rh", "Se", "Se", "Se", "Se", "Se", "Se", "Se", "Se", "Rh", "Rh", "Rh", "Se", "Se", "Se", "Se", "Se", "Se", "Se", "Se", "Rh", "Rh", "Rh", "Se", "Se", "Se", "Se"], "cartesian_positions_angstrom": [[1.506, 0.772, -15.645], [-0.718, 3.424, -15.473], [2.856, 4.049, -15.567], [1.278, 2.765, -14.241], [-0.014, 1.278, -12.664], [1.302, 4.919, -12.728], [-4.692, 3.639, -12.639], [-2.586, 2.287, -12.623], [-0.233, 7.165, -12.611], [-2.288, 5.836, -12.374], [1.51, 4.486, -10.495], [-3.027, 1.809, -10.403], [0.014, 1.758, -10.383], [-1.603, 4.543, -10.382], [4.683, 4.339, -10.367], [-4.647, 4.368, -10.357], [-0.02, 7.112, -10.36], [3.054, 3.533, -9.885], [-0.035, 3.574, -9.883], [-1.525, 0.839, -9.827], [1.568, 6.242, -9.808], [-3.076, 3.572, -9.742], [-6.174, 3.555, -9.71], [-1.504, 6.23, -9.602], [-0.009, 3.562, -7.91], [3.069, 3.55, -7.907], [-1.53, 0.872, -7.883], [1.549, 6.222, -7.889], [-3.08, 3.563, -7.85], [-6.16, 3.554, -7.834], [-1.528, 6.223, -7.777], [3.081, 5.323, -7.282], [-1.535, 2.66, -7.28], [1.531, 2.678, -7.279], [-4.614, 2.663, -7.249], [0.022, 5.32, -7.246], [-3.092, 5.334, -7.238], [-0.002, 0.014, -7.214], [-4.613, 2.662, -5.346], [-3.086, 5.331, -5.34], [-1.535, 2.664, -5.359], [0.011, 5.322, -5.345], [-0.001, 0.008, -5.329], [1.537, 2.673, -5.359], [3.078, 5.328, -5.36], [-6.15, 3.559, -4.725], [3.072, 3.557, -4.725], [-3.074, 3.551, -4.728], [-1.536, 6.215, -4.725], [-1.543, 0.891, -4.724], [-0.0, 3.549, -4.725], [1.543, 6.215, -4.725], [-6.153, 3.553, -2.831], [3.077, 3.553, -2.831], [-3.077, 3.553, -2.831], [-1.538, 6.217, -2.831], [-1.538, 0.888, -2.831], [0.0, 3.553, -2.831], [1.538, 6.217, -2.831], [0.0, 1.776, -2.204], [1.538, 4.441, -2.204], [-4.615, 4.441, -2.204], [4.615, 4.441, -2.204], [-3.077, 1.776, -2.204], [-1.538, 4.441, -2.204], [0.0, 7.105, -2.204], [0.0, 1.776, -0.317], [1.538, 4.441, -0.317], [-4.615, 4.441, -0.317], [4.615, 4.441, -0.317], [-3.077, 1.776, -0.317], [-1.538, 4.441, -0.317], [0.0, 7.105, -0.317], [-4.615, 2.664, 0.307], [-3.077, 5.329, 0.307], [-1.538, 2.664, 0.307], [0.0, 5.329, 0.307], [0.0, 0.0, 0.307], [1.538, 2.664, 0.307], [3.077, 5.329, 0.307], [-4.615, 2.664, 2.2], [-3.077, 5.329, 2.2], [-1.538, 2.664, 2.2], [0.0, 5.329, 2.2], [0.0, 0.0, 2.2], [1.538, 2.664, 2.2], [3.077, 5.329, 2.2], [0.0, 1.776, 2.831], [1.538, 4.441, 2.831], [-4.615, 4.441, 2.831], [4.615, 4.441, 2.831], [-3.077, 1.776, 2.831], [-1.538, 4.441, 2.831], [0.0, 7.105, 2.831], [-0.001, 1.775, 4.722], [1.542, 4.441, 4.722], [-4.616, 4.442, 4.716], [4.619, 4.437, 4.718], [-3.08, 1.775, 4.721], [-1.539, 4.437, 4.716], [0.001, 7.099, 4.721], [-6.15, 3.546, 5.34], [3.086, 3.554, 5.35], [-3.082, 3.555, 5.343], [-1.537, 6.207, 5.349], [-1.544, 0.883, 5.344], [0.0, 3.558, 5.344], [1.538, 6.214, 5.361], [-6.145, 3.541, 7.224], [-3.082, 3.557, 7.229], [-1.553, 0.876, 7.23], [0.0, 3.567, 7.23], [3.089, 3.552, 7.24], [-1.536, 6.203, 7.24], [1.537, 6.215, 7.259], [1.545, 2.664, 7.806], [-1.547, 2.663, 7.811], [-1.542, 7.979, 7.821], [-4.6, 2.662, 7.885], [3.06, 5.317, 7.902], [-3.069, 5.322, 7.905], [0.001, 5.342, 7.91], [1.543, 2.662, 9.666], [-1.561, 2.661, 9.676], [-1.54, 7.968, 9.692], [-4.592, 2.673, 9.798], [3.053, 5.316, 9.827], [-3.054, 5.315, 9.832], [-0.003, 5.355, 9.844], [0.002, 3.526, 10.264], [-6.174, 3.552, 10.266], [-1.534, 0.891, 10.283], [3.059, 3.514, 10.426], [-3.042, 3.53, 10.476], [-1.541, 6.242, 10.489], [1.539, 6.252, 10.516], [-0.248, 3.154, 12.062], [-6.298, 3.85, 12.093], [-1.271, 0.76, 12.113], [2.914, 3.011, 12.266], [-1.752, 6.639, 12.42], [-2.576, 3.447, 12.417], [1.552, 6.529, 12.457], [1.262, 4.358, 13.27], [-2.653, 1.426, 13.73], [-6.21, 2.322, 13.735], [-3.124, 5.282, 13.794], [-0.12, 1.622, 14.648], [3.972, 4.624, 15.234], [-4.716, 3.899, 15.38], [-1.264, 4.532, 15.428], [-0.456, 6.616, 16.065], [-3.303, 2.175, 16.232], [1.903, 4.123, 16.315], [-0.16, 1.53, 17.068], [-1.681, 3.419, 17.612], [2.187, 2.109, 17.636], [1.406, 6.107, 17.631], [-3.176, 5.306, 18.165], [-0.101, 4.741, 18.978], [-5.188, 2.75, 19.026], [3.373, 5.511, 19.016], [-2.117, 2.297, 19.794], [-1.216, 7.698, 19.846], [1.377, 3.032, 19.826], [-3.246, 5.148, 20.587], [2.937, 4.368, 21.159], [-0.926, 5.656, 21.171], [-0.154, 1.696, 21.189], [1.36, 6.11, 21.974], [4.502, 5.672, 22.56], [-0.717, 3.655, 22.619], [-6.062, 3.855, 22.846]]}, "structure_relaxed_in_r2scan": {"lattice_angstrom": [[6.153, 5.329, 0.0], [-7.692, 2.664, 0.0], [3.147, 0.023, 38.893]], "species": ["Se", "Se", "Se", "Rh", "Se", "Se", "Se", "Se", "Rh", "Se", "Si", "Si", "Si", "Si", "Si", "Si", "Si", "C", "C", "C", "C", "C", "C", "C", "Si", "Si", "Si", "Si", "Si", "Si", "Si", "C", "C", "C", "C", "C", "C", "C", "Si", "Si", "Si", "Si", "Si", "Si", "Si", "C", "C", "C", "C", "C", "C", "C", "Si", "Si", "Si", "Si", "Si", "Si", "Si", "C", "C", "C", "C", "C", "C", "C", "Si", "Si", "Si", "Si", "Si", "Si", "Si", "C", "C", "C", "C", "C", "C", "C", "Si", "Si", "Si", "Si", "Si", "Si", "Si", "C", "C", "C", "C", "C", "C", "C", "Si", "Si", "Si", "Si", "Si", "Si", "Si", "C", "C", "C", "C", "C", "C", "C", "Si", "Si", "Si", "Si", "Si", "Si", "Si", "C", "C", "C", "C", "C", "C", "C", "Si", "Si", "Si", "Si", "Si", "Si", "Si", "C", "C", "C", "C", "C", "C", "C", "Si", "Si", "Si", "Si", "Si", "Si", "Si", "Se", "Rh", "Rh", "Rh", "Se", "Se", "Se", "Se", "Se", "Se", "Se", "Se", "Rh", "Rh", "Rh", "Se", "Se", "Se", "Se", "Se", "Se", "Se", "Se", "Rh", "Rh", "Rh", "Se", "Se", "Se", "Se"], "cartesian_positions_angstrom": [[1.49, 0.66, -15.554], [-0.684, 3.377, -15.479], [2.892, 3.934, -15.569], [1.316, 2.702, -14.195], [-0.009, 1.267, -12.655], [1.295, 4.908, -12.74], [-4.688, 3.691, -12.661], [-2.598, 2.283, -12.621], [-0.214, 7.168, -12.635], [-2.271, 5.832, -12.41], [1.51, 4.496, -10.496], [-3.033, 1.809, -10.395], [0.014, 1.761, -10.38], [-1.602, 4.536, -10.387], [4.678, 4.345, -10.382], [-4.645, 4.376, -10.355], [-0.025, 7.113, -10.383], [3.053, 3.537, -9.878], [-0.033, 3.577, -9.875], [-1.524, 0.844, -9.82], [1.562, 6.246, -9.798], [-3.081, 3.574, -9.735], [-6.173, 3.556, -9.709], [-1.509, 6.23, -9.614], [-0.012, 3.566, -7.911], [3.067, 3.553, -7.91], [-1.533, 0.871, -7.886], [1.546, 6.229, -7.891], [-3.08, 3.567, -7.852], [-6.16, 3.556, -7.841], [-1.527, 6.228, -7.791], [3.077, 5.325, -7.275], [-1.536, 2.661, -7.275], [1.529, 2.68, -7.273], [-4.615, 2.668, -7.244], [0.018, 5.325, -7.245], [-3.091, 5.34, -7.238], [-0.003, 0.014, -7.216], [-4.615, 2.664, -5.348], [-3.087, 5.333, -5.344], [-1.537, 2.664, -5.359], [0.009, 5.324, -5.348], [-0.002, 0.009, -5.334], [1.535, 2.674, -5.359], [3.077, 5.328, -5.36], [-6.151, 3.56, -4.726], [3.072, 3.557, -4.725], [-3.075, 3.554, -4.729], [-1.537, 6.217, -4.727], [-1.543, 0.891, -4.725], [-0.002, 3.551, -4.727], [1.542, 6.217, -4.726], [-6.153, 3.553, -2.831], [3.077, 3.553, -2.831], [-3.077, 3.553, -2.831], [-1.538, 6.217, -2.831], [-1.538, 0.888, -2.831], [0.0, 3.553, -2.831], [1.538, 6.217, -2.831], [0.0, 1.776, -2.204], [1.538, 4.441, -2.204], [-4.615, 4.441, -2.204], [4.615, 4.441, -2.204], [-3.077, 1.776, -2.204], [-1.538, 4.441, -2.204], [0.0, 7.105, -2.204], [0.0, 1.776, -0.317], [1.538, 4.441, -0.317], [-4.615, 4.441, -0.317], [4.615, 4.441, -0.317], [-3.077, 1.776, -0.317], [-1.538, 4.441, -0.317], [0.0, 7.105, -0.317], [-4.615, 2.664, 0.307], [-3.077, 5.329, 0.307], [-1.538, 2.664, 0.307], [0.0, 5.329, 0.307], [0.0, 0.0, 0.307], [1.538, 2.664, 0.307], [3.077, 5.329, 0.307], [-4.615, 2.664, 2.2], [-3.077, 5.329, 2.2], [-1.538, 2.664, 2.2], [0.0, 5.329, 2.2], [0.0, 0.0, 2.2], [1.538, 2.664, 2.2], [3.077, 5.329, 2.2], [0.0, 1.776, 2.831], [1.538, 4.441, 2.831], [-4.615, 4.441, 2.831], [4.615, 4.441, 2.831], [-3.077, 1.776, 2.831], [-1.538, 4.441, 2.831], [0.0, 7.105, 2.831], [-0.002, 1.777, 4.727], [1.541, 4.444, 4.726], [-4.616, 4.444, 4.72], [4.618, 4.439, 4.721], [-3.081, 1.778, 4.726], [-1.54, 4.441, 4.719], [0.0, 7.102, 4.725], [-6.151, 3.549, 5.338], [3.084, 3.556, 5.345], [-3.082, 3.558, 5.34], [-1.538, 6.21, 5.346], [-1.545, 0.884, 5.341], [-0.0, 3.561, 5.341], [1.537, 6.217, 5.358], [-6.146, 3.546, 7.226], [-3.083, 3.56, 7.231], [-1.553, 0.879, 7.232], [0.0, 3.569, 7.233], [3.086, 3.556, 7.24], [-1.538, 6.208, 7.242], [1.534, 6.218, 7.261], [1.546, 2.668, 7.804], [-1.547, 2.666, 7.806], [-1.542, 7.984, 7.817], [-4.604, 2.666, 7.877], [3.06, 5.322, 7.896], [-3.072, 5.327, 7.894], [-0.002, 5.344, 7.903], [1.545, 2.668, 9.669], [-1.559, 2.671, 9.672], [-1.538, 7.974, 9.691], [-4.598, 2.676, 9.793], [3.048, 5.323, 9.824], [-3.058, 5.325, 9.823], [-0.008, 5.358, 9.842], [0.002, 3.529, 10.264], [-6.177, 3.565, 10.268], [-1.53, 0.899, 10.279], [3.062, 3.522, 10.429], [-3.041, 3.538, 10.455], [-1.546, 6.252, 10.475], [1.533, 6.258, 10.504], [-0.24, 3.139, 12.058], [-6.281, 3.853, 12.102], [-1.356, 0.706, 12.111], [2.934, 3.023, 12.282], [-1.745, 6.619, 12.41], [-2.583, 3.45, 12.388], [1.532, 6.546, 12.446], [1.255, 4.374, 13.27], [-2.687, 1.472, 13.721], [-6.227, 2.326, 13.73], [-3.097, 5.261, 13.812], [-0.17, 1.58, 14.699], [3.971, 4.621, 15.226], [-4.715, 3.885, 15.418], [-1.212, 4.516, 15.494], [-0.424, 6.618, 16.082], [-3.288, 2.172, 16.262], [1.917, 4.108, 16.332], [-0.152, 1.514, 17.096], [-1.672, 3.412, 17.662], [2.183, 2.094, 17.66], [1.41, 6.107, 17.656], [-3.171, 5.298, 18.188], [-0.088, 4.73, 19.024], [-5.166, 2.735, 19.051], [3.389, 5.492, 19.037], [-2.103, 2.275, 19.843], [-1.198, 7.683, 19.894], [1.381, 3.024, 19.861], [-3.236, 5.129, 20.61], [2.969, 4.352, 21.172], [-0.914, 5.633, 21.224], [-0.135, 1.683, 21.234], [1.369, 6.043, 22.058], [4.517, 5.65, 22.572], [-0.738, 3.616, 22.673], [-6.092, 3.889, 22.95]]}}, {"contact_face": "(02-21)", "contact_strains_percent": [-3.4, -5.0], "area_angstrom2": 57.4, "formula": "C56Rh13Se28Si63", "electron_barrier_eV": 1.65, "hole_barrier_eV": 1.26, "interface_energy_J_per_m2": 1.2, "rough_electron_barrier_at_the_opposite_face_eV": 0.4, "k_mesh": [4, 4, 1], "largest_force_eV_per_angstrom": 0.05, "relaxation_settled": true, "thickest_mixed_layer_angstrom": 0.0, "contact_atoms": 41, "contact_atoms_over_3.6_angstrom_from_the_semiconductors": 27, "structure_from_the_learned_potential": {"lattice_angstrom": [[-7.692, -2.664, 0.0], [-1.538, -7.993, 0.0], [-2.376, -1.119, 36.121]], "species": ["Se", "Se", "Se", "Rh", "Rh", "Se", "Rh", "Se", "Se", "Se", "Rh", "Se", "Si", "Si", "Si", "Si", "Si", "Si", "Si", "C", "C", "C", "C", "C", "C", "C", "Si", "Si", "Si", "Si", "Si", "Si", "Si", "C", "C", "C", "C", "C", "C", "C", "Si", "Si", "Si", "Si", "Si", "Si", "Si", "C", "C", "C", "C", "C", "C", "C", "Si", "Si", "Si", "Si", "Si", "Si", "Si", "C", "C", "C", "C", "C", "C", "C", "Si", "Si", "Si", "Si", "Si", "Si", "Si", "C", "C", "C", "C", "C", "C", "C", "Si", "Si", "Si", "Si", "Si", "Si", "Si", "C", "C", "C", "C", "C", "C", "C", "Si", "Si", "Si", "Si", "Si", "Si", "Si", "C", "C", "C", "C", "C", "C", "C", "Si", "Si", "Si", "Si", "Si", "Si", "Si", "C", "C", "C", "C", "C", "C", "C", "Si", "Si", "Si", "Si", "Si", "Si", "Si", "Se", "Rh", "Rh", "Rh", "Se", "Se", "Se", "Se", "Se", "Se", "Se", "Rh", "Rh", "Rh", "Se", "Se", "Se", "Se", "Se", "Se", "Se", "Se", "Rh", "Rh", "Rh", "Se", "Se", "Se", "Se"], "cartesian_positions_angstrom": [[-6.269, -5.457, -15.402], [-2.133, -2.14, -15.43], [-9.048, -9.971, -15.348], [-7.893, -4.115, -14.124], [-4.068, -2.703, -14.095], [-6.119, -3.163, -12.738], [-1.294, -6.401, -12.703], [-6.087, -8.692, -12.696], [-3.165, -4.626, -12.689], [-7.599, -6.142, -12.655], [-4.957, -6.529, -12.662], [-3.056, -8.014, -12.618], [-1.505, -6.224, -10.426], [-3.076, -3.658, -10.427], [-4.656, -6.249, -10.416], [-7.7, -6.194, -10.358], [-6.155, -8.884, -10.363], [-1.533, -0.816, -10.352], [-6.133, -3.531, -10.349], [-3.056, -1.815, -9.871], [-7.691, -4.405, -9.799], [-4.633, -4.46, -9.779], [-1.528, -4.444, -9.768], [-6.184, -7.118, -9.738], [-7.669, -9.775, -9.741], [-3.08, -7.064, -9.73], [-3.069, -1.789, -7.895], [-1.538, -4.443, -7.865], [-4.618, -4.444, -7.865], [-7.69, -4.424, -7.861], [-3.078, -7.091, -7.854], [-6.162, -7.11, -7.849], [-7.686, -9.766, -7.847], [-1.533, -2.661, -7.271], [-4.615, -8.004, -7.269], [-4.606, -2.666, -7.264], [-6.158, -5.326, -7.258], [-1.537, -7.986, -7.249], [-3.08, -5.318, -7.248], [-7.697, -7.994, -7.241], [-7.693, -7.992, -5.341], [-6.154, -5.327, -5.347], [-4.609, -2.664, -5.35], [-4.614, -7.998, -5.353], [-3.078, -5.325, -5.344], [-1.537, -2.663, -5.352], [0.002, 0.002, -5.343], [-1.539, -4.438, -4.724], [-7.692, -4.44, -4.726], [-7.688, -9.77, -4.725], [-6.151, -7.105, -4.728], [-4.616, -4.439, -4.725], [-3.074, -1.778, -4.726], [-3.078, -7.105, -4.728], [-1.538, -4.441, -2.831], [-7.692, -4.441, -2.831], [-7.692, -9.77, -2.831], [-6.153, -7.105, -2.831], [-4.615, -4.441, -2.831], [-3.077, -1.776, -2.831], [-3.077, -7.105, -2.831], [-3.077, -3.553, -2.204], [-1.538, -0.888, -2.204], [-1.538, -6.217, -2.204], [-7.692, -6.217, -2.204], [-6.153, -3.553, -2.204], [-6.153, -8.882, -2.204], [-4.615, -6.217, -2.204], [-3.077, -3.553, -0.317], [-1.538, -0.888, -0.317], [-1.538, -6.217, -0.317], [-7.692, -6.217, -0.317], [-6.153, -3.553, -0.317], [-6.153, -8.882, -0.317], [-4.615, -6.217, -0.317], [-7.692, -7.993, 0.307], [-6.153, -5.329, 0.307], [-4.615, -2.664, 0.307], [-4.615, -7.993, 0.307], [-3.077, -5.329, 0.307], [-1.538, -2.664, 0.307], [0.0, 0.0, 0.307], [-7.692, -7.993, 2.2], [-6.153, -5.329, 2.2], [-4.615, -2.664, 2.2], [-4.615, -7.993, 2.2], [-3.077, -5.329, 2.2], [-1.538, -2.664, 2.2], [0.0, 0.0, 2.2], [-3.077, -3.553, 2.831], [-1.538, -0.888, 2.831], [-1.538, -6.217, 2.831], [-7.692, -6.217, 2.831], [-6.153, -3.553, 2.831], [-6.153, -8.882, 2.831], [-4.615, -6.217, 2.831], [-3.086, -3.548, 4.71], [-1.549, -0.893, 4.722], [-1.537, -6.236, 4.714], [-7.677, -6.215, 4.716], [-6.152, -3.55, 4.712], [-6.154, -8.879, 4.728], [-4.61, -6.22, 4.728], [-1.536, -4.448, 5.274], [-7.69, -4.428, 5.339], [-7.686, -9.781, 5.361], [-6.137, -7.104, 5.382], [-4.624, -4.438, 5.348], [-3.091, -1.775, 5.367], [-3.078, -7.121, 5.366], [-1.544, -4.444, 7.119], [-7.708, -4.416, 7.223], [-4.626, -4.435, 7.241], [-7.676, -9.784, 7.262], [-3.072, -7.119, 7.271], [-3.097, -1.789, 7.275], [-6.131, -7.106, 7.298], [-1.55, -2.691, 7.754], [-3.064, -5.331, 7.771], [-7.701, -7.98, 7.783], [-6.176, -5.313, 7.88], [-9.224, -10.635, 7.937], [-4.615, -2.684, 7.951], [-4.59, -8.021, 7.982], [-1.349, -2.979, 9.592], [-8.113, -8.003, 9.602], [-3.062, -5.033, 9.618], [-6.697, -5.151, 9.69], [-9.052, -10.218, 9.845], [-4.431, -3.069, 9.872], [-4.326, -8.169, 9.922], [-6.311, -7.149, 10.844], [-3.059, -6.668, 11.143], [-2.721, -2.151, 11.196], [-6.31, -3.548, 11.238], [-2.931, -4.515, 12.601], [-0.602, -1.788, 12.744], [-5.747, -9.152, 12.96], [-5.597, -2.909, 13.589], [-8.455, -7.61, 13.552], [-2.899, -7.677, 13.617], [-5.589, -6.004, 14.361], [-8.726, -9.608, 15.005], [-4.851, -8.262, 15.046], [-7.941, -5.634, 14.954], [-2.601, -2.579, 15.558], [-6.809, -8.912, 16.369], [-7.503, -3.638, 16.362], [-2.631, -5.647, 16.385], [-4.004, -7.379, 17.188], [-5.311, -4.068, 17.152], [-7.536, -6.768, 17.154], [-2.499, -2.461, 17.967], [-5.63, -6.069, 18.531], [-1.781, -4.769, 18.525], [-4.862, -2.073, 18.534], [-8.71, -9.677, 19.293], [-3.725, -5.417, 19.891], [-5.935, -8.078, 19.97], [-7.198, -4.838, 19.99]]}, "structure_relaxed_in_r2scan": {"lattice_angstrom": [[-7.692, -2.664, 0.0], [-1.538, -7.993, 0.0], [-2.402, -1.149, 36.168]], "species": ["Se", "Se", "Se", "Rh", "Rh", "Se", "Rh", "Se", "Se", "Se", "Rh", "Se", "Si", "Si", "Si", "Si", "Si", "Si", "Si", "C", "C", "C", "C", "C", "C", "C", "Si", "Si", "Si", "Si", "Si", "Si", "Si", "C", "C", "C", "C", "C", "C", "C", "Si", "Si", "Si", "Si", "Si", "Si", "Si", "C", "C", "C", "C", "C", "C", "C", "Si", "Si", "Si", "Si", "Si", "Si", "Si", "C", "C", "C", "C", "C", "C", "C", "Si", "Si", "Si", "Si", "Si", "Si", "Si", "C", "C", "C", "C", "C", "C", "C", "Si", "Si", "Si", "Si", "Si", "Si", "Si", "C", "C", "C", "C", "C", "C", "C", "Si", "Si", "Si", "Si", "Si", "Si", "Si", "C", "C", "C", "C", "C", "C", "C", "Si", "Si", "Si", "Si", "Si", "Si", "Si", "C", "C", "C", "C", "C", "C", "C", "Si", "Si", "Si", "Si", "Si", "Si", "Si", "Se", "Rh", "Rh", "Rh", "Se", "Se", "Se", "Se", "Se", "Se", "Se", "Rh", "Rh", "Rh", "Se", "Se", "Se", "Se", "Se", "Se", "Se", "Se", "Rh", "Rh", "Rh", "Se", "Se", "Se", "Se"], "cartesian_positions_angstrom": [[-6.253, -5.463, -15.387], [-2.12, -2.134, -15.469], [-9.037, -9.983, -15.316], [-7.907, -4.124, -14.11], [-4.036, -2.673, -14.109], [-6.105, -3.209, -12.732], [-1.299, -6.442, -12.705], [-6.15, -8.697, -12.718], [-3.132, -4.645, -12.686], [-7.616, -6.158, -12.672], [-5.0, -6.529, -12.685], [-3.087, -8.031, -12.627], [-1.504, -6.23, -10.432], [-3.072, -3.667, -10.427], [-4.657, -6.248, -10.436], [-7.705, -6.197, -10.365], [-6.161, -8.88, -10.372], [-1.537, -0.814, -10.361], [-6.128, -3.535, -10.345], [-3.06, -1.813, -9.876], [-7.692, -4.405, -9.803], [-4.63, -4.462, -9.769], [-1.526, -4.447, -9.755], [-6.187, -7.115, -9.739], [-7.666, -9.779, -9.731], [-3.084, -7.067, -9.726], [-3.069, -1.79, -7.903], [-1.536, -4.444, -7.867], [-4.619, -4.444, -7.869], [-7.691, -4.422, -7.871], [-3.08, -7.088, -7.862], [-6.165, -7.11, -7.858], [-7.684, -9.768, -7.851], [-1.533, -2.66, -7.264], [-4.617, -8.003, -7.266], [-4.604, -2.666, -7.255], [-6.16, -5.326, -7.254], [-1.538, -7.985, -7.245], [-3.08, -5.319, -7.241], [-7.697, -7.995, -7.234], [-7.694, -7.993, -5.343], [-6.156, -5.326, -5.35], [-4.608, -2.664, -5.352], [-4.616, -7.998, -5.357], [-3.078, -5.325, -5.347], [-1.538, -2.661, -5.354], [0.0, 0.002, -5.348], [-1.539, -4.437, -4.724], [-7.693, -4.439, -4.726], [-7.689, -9.771, -4.724], [-6.152, -7.105, -4.728], [-4.617, -4.439, -4.725], [-3.075, -1.776, -4.725], [-3.079, -7.105, -4.728], [-1.538, -4.441, -2.831], [-7.692, -4.441, -2.831], [-7.692, -9.77, -2.831], [-6.153, -7.105, -2.831], [-4.615, -4.441, -2.831], [-3.077, -1.776, -2.831], [-3.077, -7.105, -2.831], [-3.077, -3.553, -2.204], [-1.538, -0.888, -2.204], [-1.538, -6.217, -2.204], [-7.692, -6.217, -2.204], [-6.153, -3.553, -2.204], [-6.153, -8.882, -2.204], [-4.615, -6.217, -2.204], [-3.077, -3.553, -0.317], [-1.538, -0.888, -0.317], [-1.538, -6.217, -0.317], [-7.692, -6.217, -0.317], [-6.153, -3.553, -0.317], [-6.153, -8.882, -0.317], [-4.615, -6.217, -0.317], [-7.692, -7.993, 0.307], [-6.153, -5.329, 0.307], [-4.615, -2.664, 0.307], [-4.615, -7.993, 0.307], [-3.077, -5.329, 0.307], [-1.538, -2.664, 0.307], [0.0, 0.0, 0.307], [-7.692, -7.993, 2.2], [-6.153, -5.329, 2.2], [-4.615, -2.664, 2.2], [-4.615, -7.993, 2.2], [-3.077, -5.329, 2.2], [-1.538, -2.664, 2.2], [0.0, 0.0, 2.2], [-3.077, -3.553, 2.831], [-1.538, -0.888, 2.831], [-1.538, -6.217, 2.831], [-7.692, -6.217, 2.831], [-6.153, -3.553, 2.831], [-6.153, -8.882, 2.831], [-4.615, -6.217, 2.831], [-3.086, -3.544, 4.716], [-1.548, -0.887, 4.726], [-1.538, -6.231, 4.719], [-7.677, -6.213, 4.724], [-6.152, -3.548, 4.715], [-6.152, -8.877, 4.734], [-4.611, -6.219, 4.734], [-1.538, -4.444, 5.278], [-7.691, -4.425, 5.334], [-7.685, -9.777, 5.355], [-6.137, -7.104, 5.384], [-4.624, -4.436, 5.342], [-3.087, -1.771, 5.364], [-3.078, -7.115, 5.364], [-1.542, -4.438, 7.124], [-7.705, -4.414, 7.218], [-4.632, -4.422, 7.236], [-7.674, -9.78, 7.26], [-3.073, -7.112, 7.275], [-3.089, -1.781, 7.277], [-6.133, -7.104, 7.309], [-1.542, -2.688, 7.756], [-3.07, -5.315, 7.769], [-7.708, -7.98, 7.788], [-6.178, -5.306, 7.873], [-9.22, -10.63, 7.923], [-4.61, -2.674, 7.932], [-4.586, -8.014, 7.981], [-1.344, -2.957, 9.598], [-8.124, -8.008, 9.611], [-3.13, -5.034, 9.616], [-6.681, -5.133, 9.691], [-9.052, -10.25, 9.839], [-4.452, -3.034, 9.861], [-4.299, -8.183, 9.929], [-6.294, -7.133, 10.836], [-3.021, -6.656, 11.143], [-2.724, -2.172, 11.201], [-6.294, -3.557, 11.227], [-2.932, -4.494, 12.58], [-0.61, -1.809, 12.78], [-5.744, -9.132, 12.966], [-5.602, -2.884, 13.594], [-8.474, -7.63, 13.558], [-2.89, -7.687, 13.61], [-5.59, -5.984, 14.381], [-8.73, -9.617, 15.014], [-4.839, -8.245, 15.054], [-7.952, -5.65, 14.965], [-2.615, -2.584, 15.56], [-6.802, -8.914, 16.38], [-7.51, -3.651, 16.352], [-2.636, -5.646, 16.406], [-3.997, -7.39, 17.225], [-5.314, -4.091, 17.165], [-7.546, -6.79, 17.176], [-2.496, -2.48, 17.976], [-5.644, -6.075, 18.553], [-1.789, -4.783, 18.548], [-4.86, -2.084, 18.547], [-8.711, -9.697, 19.284], [-3.731, -5.44, 19.903], [-5.934, -8.089, 19.974], [-7.22, -4.843, 20.039]]}}, {"contact_face": "(0001)", "contact_strains_percent": [-5.0, -5.0], "area_angstrom2": 57.4, "formula": "C63Rh14Se28Si70", "electron_barrier_eV": 1.69, "hole_barrier_eV": 1.22, "interface_energy_J_per_m2": 1.37, "rough_electron_barrier_at_the_opposite_face_eV": 0.69, "k_mesh": [4, 4, 1], "largest_force_eV_per_angstrom": 0.16, "relaxation_settled": true, "thickest_mixed_layer_angstrom": 0.0, "contact_atoms": 42, "contact_atoms_over_3.6_angstrom_from_the_semiconductors": 25, "structure_from_the_learned_potential": {"lattice_angstrom": [[6.153, 5.329, 0.0], [-7.692, 2.664, 0.0], [3.613, -0.073, 38.625]], "species": ["Se", "Se", "Se", "Se", "Rh", "Rh", "Se", "Rh", "Rh", "Se", "Se", "Se", "Si", "Si", "Si", "Si", "Si", "Si", "Si", "Si", "C", "C", "C", "C", "C", "C", "C", "Si", "Si", "Si", "Si", "Si", "Si", "Si", "C", "C", "C", "C", "C", "C", "C", "Si", "Si", "Si", "Si", "Si", "Si", "Si", "C", "C", "C", "C", "C", "C", "C", "Si", "Si", "Si", "Si", "Si", "Si", "Si", "C", "C", "C", "C", "C", "C", "C", "Si", "Si", "Si", "Si", "Si", "Si", "Si", "C", "C", "C", "C", "C", "C", "C", "Si", "Si", "Si", "Si", "Si", "Si", "Si", "C", "C", "C", "C", "C", "C", "C", "Si", "Si", "Si", "Si", "Si", "Si", "Si", "C", "C", "C", "C", "C", "C", "C", "Si", "Si", "Si", "Si", "Si", "Si", "Si", "C", "C", "C", "C", "C", "C", "C", "Si", "Si", "Si", "Si", "Si", "Si", "Si", "C", "C", "C", "C", "C", "C", "C", "Si", "Si", "Si", "Si", "Si", "Si", "Rh", "Rh", "Rh", "Rh", "Se", "Se", "Se", "Se", "Se", "Se", "Se", "Se", "Rh", "Rh", "Rh", "Se", "Se", "Se", "Se", "Se", "Se", "Se", "Se", "Rh", "Rh", "Rh", "Se", "Se", "Se", "Se"], "cartesian_positions_angstrom": [[-7.262, 2.597, -15.689], [3.316, 4.775, -15.416], [-2.29, 4.752, -15.544], [0.683, 3.522, -14.638], [-5.943, 4.039, -14.298], [-1.546, 2.972, -14.027], [-0.244, 1.197, -12.744], [4.744, 4.2, -12.74], [2.066, 4.861, -12.695], [-3.456, 2.032, -12.654], [-0.013, 6.341, -12.676], [-4.692, 5.232, -12.598], [-1.739, 4.795, -12.587], [1.606, 4.484, -10.46], [4.623, 4.41, -10.441], [-0.02, 1.748, -10.421], [-3.097, 1.805, -10.372], [-0.005, 7.023, -10.354], [-1.558, 4.447, -10.338], [-4.623, 4.494, -10.316], [-6.158, 3.523, -9.862], [0.033, 3.542, -9.86], [-1.555, 0.886, -9.807], [1.549, 6.229, -9.739], [-3.1, 3.566, -9.741], [3.086, 3.574, -9.712], [-1.541, 6.217, -9.705], [0.012, 3.549, -7.91], [-1.543, 0.889, -7.884], [-6.156, 3.546, -7.884], [1.541, 6.217, -7.851], [-3.085, 3.562, -7.845], [3.082, 3.565, -7.843], [-1.541, 6.217, -7.838], [-1.532, 2.668, -7.279], [1.538, 2.658, -7.273], [-0.002, 0.008, -7.261], [0.005, 5.318, -7.258], [-4.624, 2.667, -7.252], [3.081, 5.339, -7.241], [-3.079, 5.332, -7.229], [-4.618, 2.666, -5.345], [-3.076, 5.33, -5.337], [-1.533, 2.665, -5.359], [0.003, 5.323, -5.351], [0.002, 0.006, -5.349], [1.536, 2.663, -5.356], [3.079, 5.334, -5.342], [-6.153, 3.555, -4.724], [3.073, 3.554, -4.725], [-3.074, 3.549, -4.726], [-1.535, 6.219, -4.726], [-1.536, 0.891, -4.725], [0.001, 3.55, -4.727], [1.537, 6.218, -4.724], [-6.153, 3.553, -2.831], [3.077, 3.553, -2.831], [-3.077, 3.553, -2.831], [-1.538, 6.217, -2.831], [-1.538, 0.888, -2.831], [0.0, 3.553, -2.831], [1.538, 6.217, -2.831], [0.0, 1.776, -2.204], [1.538, 4.441, -2.204], [-4.615, 4.441, -2.204], [4.615, 4.441, -2.204], [-3.077, 1.776, -2.204], [-1.538, 4.441, -2.204], [0.0, 7.105, -2.204], [0.0, 1.776, -0.317], [1.538, 4.441, -0.317], [-4.615, 4.441, -0.317], [4.615, 4.441, -0.317], [-3.077, 1.776, -0.317], [-1.538, 4.441, -0.317], [0.0, 7.105, -0.317], [-4.615, 2.664, 0.307], [-3.077, 5.329, 0.307], [-1.538, 2.664, 0.307], [0.0, 5.329, 0.307], [0.0, 0.0, 0.307], [1.538, 2.664, 0.307], [3.077, 5.329, 0.307], [-4.615, 2.664, 2.2], [-3.077, 5.329, 2.2], [-1.538, 2.664, 2.2], [0.0, 5.329, 2.2], [0.0, 0.0, 2.2], [1.538, 2.664, 2.2], [3.077, 5.329, 2.2], [0.0, 1.776, 2.831], [1.538, 4.441, 2.831], [-4.615, 4.441, 2.831], [4.615, 4.441, 2.831], [-3.077, 1.776, 2.831], [-1.538, 4.441, 2.831], [0.0, 7.105, 2.831], [-0.001, 1.776, 4.718], [1.539, 4.434, 4.72], [-4.613, 4.436, 4.722], [4.613, 4.439, 4.723], [-3.076, 1.777, 4.72], [-1.536, 4.44, 4.722], [-0.004, 7.104, 4.72], [-6.157, 3.553, 5.345], [3.077, 3.544, 5.353], [-3.071, 3.554, 5.353], [-1.543, 6.215, 5.351], [-1.537, 0.89, 5.348], [0.0, 3.548, 5.352], [1.536, 6.213, 5.333], [1.536, 6.211, 7.216], [-6.158, 3.554, 7.234], [-1.534, 0.891, 7.238], [-1.546, 6.214, 7.244], [3.077, 3.539, 7.246], [0.002, 3.548, 7.246], [-3.068, 3.556, 7.248], [-4.614, 2.662, 7.814], [3.081, 5.321, 7.825], [-0.005, 5.326, 7.849], [-7.694, 2.661, 7.866], [1.533, 2.66, 7.892], [-1.53, 2.665, 7.895], [-3.077, 5.328, 7.902], [-4.617, 2.644, 9.689], [3.057, 5.32, 9.7], [0.008, 5.34, 9.742], [-1.535, 7.983, 9.764], [1.529, 2.652, 9.808], [-1.528, 2.677, 9.812], [-3.077, 5.328, 9.826], [1.548, 6.219, 10.288], [-6.142, 3.514, 10.36], [-3.107, 3.531, 10.372], [-1.546, 0.871, 10.368], [3.062, 3.56, 10.41], [-1.524, 6.218, 10.414], [0.006, 3.584, 10.457], [-2.014, 0.771, 12.172], [-5.888, 3.164, 12.215], [-3.391, 3.269, 12.22], [2.861, 3.84, 12.282], [-1.265, 6.36, 12.296], [0.243, 4.072, 12.308], [1.771, 6.232, 12.389], [1.534, 2.41, 13.606], [-1.858, 4.374, 13.622], [4.629, 4.401, 13.681], [-0.888, 2.13, 13.727], [2.812, 5.859, 14.918], [-5.52, 3.274, 15.222], [-0.474, 5.473, 15.361], [2.021, 3.781, 15.748], [-3.296, 3.831, 15.808], [-2.12, 6.974, 16.047], [-0.558, 2.21, 16.765], [-6.732, 3.11, 17.414], [0.219, 4.399, 17.435], [-2.866, 1.793, 17.313], [0.99, 6.653, 17.885], [3.755, 5.085, 18.696], [-5.179, 4.53, 18.683], [-1.756, 5.037, 18.769], [-0.246, 0.237, 19.557], [1.008, 3.426, 19.556], [-2.419, 2.895, 19.479], [0.994, 6.642, 20.343], [2.538, 4.868, 20.85], [-4.396, 3.546, 20.833], [-1.29, 6.173, 20.925], [-3.615, 5.759, 21.411], [-0.874, 4.093, 22.358], [-2.099, 0.872, 22.344], [1.414, 1.484, 22.468]]}, "structure_relaxed_in_r2scan": {"lattice_angstrom": [[6.153, 5.329, 0.0], [-7.692, 2.664, 0.0], [3.613, -0.031, 38.649]], "species": ["Se", "Se", "Se", "Se", "Rh", "Rh", "Se", "Rh", "Rh", "Se", "Se", "Se", "Si", "Si", "Si", "Si", "Si", "Si", "Si", "Si", "C", "C", "C", "C", "C", "C", "C", "Si", "Si", "Si", "Si", "Si", "Si", "Si", "C", "C", "C", "C", "C", "C", "C", "Si", "Si", "Si", "Si", "Si", "Si", "Si", "C", "C", "C", "C", "C", "C", "C", "Si", "Si", "Si", "Si", "Si", "Si", "Si", "C", "C", "C", "C", "C", "C", "C", "Si", "Si", "Si", "Si", "Si", "Si", "Si", "C", "C", "C", "C", "C", "C", "C", "Si", "Si", "Si", "Si", "Si", "Si", "Si", "C", "C", "C", "C", "C", "C", "C", "Si", "Si", "Si", "Si", "Si", "Si", "Si", "C", "C", "C", "C", "C", "C", "C", "Si", "Si", "Si", "Si", "Si", "Si", "Si", "C", "C", "C", "C", "C", "C", "C", "Si", "Si", "Si", "Si", "Si", "Si", "Si", "C", "C", "C", "C", "C", "C", "C", "Si", "Si", "Si", "Si", "Si", "Si", "Rh", "Rh", "Rh", "Rh", "Se", "Se", "Se", "Se", "Se", "Se", "Se", "Se", "Rh", "Rh", "Rh", "Se", "Se", "Se", "Se", "Se", "Se", "Se", "Se", "Rh", "Rh", "Rh", "Se", "Se", "Se", "Se"], "cartesian_positions_angstrom": [[-7.204, 2.591, -15.685], [3.354, 4.742, -15.452], [-2.236, 4.707, -15.535], [0.755, 3.478, -14.43], [-5.852, 3.976, -14.268], [-1.494, 2.939, -14.007], [-0.196, 1.179, -12.708], [4.623, 4.336, -12.739], [1.914, 4.857, -12.783], [-3.381, 1.887, -12.638], [-0.028, 6.343, -12.7], [-4.39, 5.01, -12.606], [-1.852, 4.79, -12.614], [1.575, 4.468, -10.511], [4.61, 4.434, -10.448], [-0.024, 1.753, -10.405], [-3.095, 1.804, -10.357], [-0.007, 7.03, -10.362], [-1.569, 4.458, -10.358], [-4.606, 4.486, -10.313], [-6.154, 3.53, -9.851], [0.012, 3.548, -9.854], [-1.556, 0.893, -9.774], [1.544, 6.217, -9.744], [-3.098, 3.564, -9.721], [3.071, 3.574, -9.73], [-1.549, 6.228, -9.713], [0.006, 3.552, -7.914], [-1.546, 0.891, -7.875], [-6.154, 3.546, -7.887], [1.537, 6.216, -7.863], [-3.085, 3.562, -7.842], [3.075, 3.569, -7.861], [-1.546, 6.222, -7.852], [-1.535, 2.671, -7.261], [1.534, 2.661, -7.27], [-0.001, 0.01, -7.253], [-0.001, 5.321, -7.257], [-4.625, 2.665, -7.242], [3.075, 5.338, -7.236], [-3.084, 5.337, -7.231], [-4.621, 2.666, -5.346], [-3.08, 5.332, -5.343], [-1.535, 2.667, -5.356], [0.0, 5.323, -5.355], [0.0, 0.006, -5.351], [1.534, 2.663, -5.359], [3.076, 5.334, -5.346], [-6.155, 3.556, -4.722], [3.071, 3.555, -4.724], [-3.077, 3.552, -4.725], [-1.537, 6.22, -4.726], [-1.538, 0.892, -4.724], [0.0, 3.552, -4.725], [1.535, 6.218, -4.722], [-6.153, 3.553, -2.831], [3.077, 3.553, -2.831], [-3.077, 3.553, -2.831], [-1.538, 6.217, -2.831], [-1.538, 0.888, -2.831], [0.0, 3.553, -2.831], [1.538, 6.217, -2.831], [0.0, 1.776, -2.204], [1.538, 4.441, -2.204], [-4.615, 4.441, -2.204], [4.615, 4.441, -2.204], [-3.077, 1.776, -2.204], [-1.538, 4.441, -2.204], [0.0, 7.105, -2.204], [0.0, 1.776, -0.317], [1.538, 4.441, -0.317], [-4.615, 4.441, -0.317], [4.615, 4.441, -0.317], [-3.077, 1.776, -0.317], [-1.538, 4.441, -0.317], [0.0, 7.105, -0.317], [-4.615, 2.664, 0.307], [-3.077, 5.329, 0.307], [-1.538, 2.664, 0.307], [0.0, 5.329, 0.307], [0.0, 0.0, 0.307], [1.538, 2.664, 0.307], [3.077, 5.329, 0.307], [-4.615, 2.664, 2.2], [-3.077, 5.329, 2.2], [-1.538, 2.664, 2.2], [0.0, 5.329, 2.2], [0.0, 0.0, 2.2], [1.538, 2.664, 2.2], [3.077, 5.329, 2.2], [0.0, 1.776, 2.831], [1.538, 4.441, 2.831], [-4.615, 4.441, 2.831], [4.615, 4.441, 2.831], [-3.077, 1.776, 2.831], [-1.538, 4.441, 2.831], [0.0, 7.105, 2.831], [-0.004, 1.778, 4.72], [1.536, 4.438, 4.723], [-4.616, 4.439, 4.724], [4.61, 4.442, 4.726], [-3.079, 1.78, 4.723], [-1.54, 4.442, 4.724], [-0.007, 7.106, 4.722], [-6.161, 3.556, 5.342], [3.073, 3.546, 5.35], [-3.074, 3.556, 5.351], [-1.547, 6.217, 5.348], [-1.541, 0.893, 5.345], [-0.003, 3.551, 5.35], [1.533, 6.216, 5.331], [1.529, 6.216, 7.214], [-6.165, 3.556, 7.234], [-1.54, 0.894, 7.238], [-1.553, 6.216, 7.244], [3.071, 3.543, 7.246], [-0.006, 3.551, 7.247], [-3.074, 3.56, 7.25], [-4.622, 2.666, 7.813], [3.072, 5.326, 7.818], [-0.01, 5.33, 7.844], [-7.701, 2.663, 7.861], [1.526, 2.662, 7.884], [-1.539, 2.668, 7.891], [-3.084, 5.332, 7.9], [-4.624, 2.652, 9.69], [3.051, 5.331, 9.693], [0.004, 5.345, 9.737], [-1.543, 7.986, 9.761], [1.523, 2.658, 9.801], [-1.542, 2.68, 9.812], [-3.086, 5.333, 9.829], [1.545, 6.226, 10.29], [-6.153, 3.524, 10.367], [-3.119, 3.538, 10.379], [-1.555, 0.871, 10.361], [3.051, 3.574, 10.399], [-1.526, 6.222, 10.413], [0.0, 3.589, 10.442], [-2.018, 0.765, 12.164], [-5.896, 3.172, 12.219], [-3.382, 3.257, 12.229], [2.824, 3.898, 12.25], [-1.304, 6.353, 12.297], [0.244, 4.084, 12.287], [1.749, 6.252, 12.386], [1.646, 2.405, 13.638], [-1.846, 4.358, 13.642], [4.589, 4.379, 13.695], [-0.786, 2.14, 13.658], [2.889, 5.865, 15.008], [-5.465, 3.241, 15.249], [-0.411, 5.445, 15.357], [2.128, 3.768, 15.819], [-3.253, 3.831, 15.862], [-2.067, 6.942, 16.042], [-0.492, 2.199, 16.731], [-6.682, 3.09, 17.433], [0.279, 4.381, 17.447], [-2.795, 1.774, 17.327], [1.045, 6.632, 17.904], [3.797, 5.072, 18.714], [-5.124, 4.504, 18.705], [-1.694, 5.024, 18.757], [-0.192, 0.205, 19.581], [1.06, 3.413, 19.57], [-2.36, 2.887, 19.5], [1.049, 6.629, 20.354], [2.592, 4.856, 20.853], [-4.328, 3.536, 20.831], [-1.255, 6.156, 20.917], [-3.571, 5.743, 21.465], [-0.823, 4.097, 22.377], [-2.062, 0.865, 22.358], [1.492, 1.481, 22.453]]}}, {"contact_face": "(0001)", "contact_strains_percent": [-5.0, -5.0], "area_angstrom2": 57.4, "formula": "C56Rh12Se27Si64", "electron_barrier_eV": 1.27, "hole_barrier_eV": 1.64, "interface_energy_J_per_m2": 1.43, "rough_electron_barrier_at_the_opposite_face_eV": 1.18, "k_mesh": [4, 4, 1], "largest_force_eV_per_angstrom": 0.184, "relaxation_settled": true, "thickest_mixed_layer_angstrom": 0.6, "contact_atoms": 39, "contact_atoms_over_3.6_angstrom_from_the_semiconductors": 22, "structure_from_the_learned_potential": {"lattice_angstrom": [[-7.692, -2.664, 0.0], [-1.538, -7.993, 0.0], [-2.009, -1.354, 36.057]], "species": ["Se", "Se", "Se", "Se", "Rh", "Rh", "Se", "Rh", "Se", "Se", "Se", "Si", "Si", "Si", "Si", "Si", "Si", "Si", "C", "C", "C", "C", "C", "C", "C", "Si", "Si", "Si", "Si", "Si", "Si", "Si", "C", "C", "C", "C", "C", "C", "C", "Si", "Si", "Si", "Si", "Si", "Si", "Si", "C", "C", "C", "C", "C", "C", "C", "Si", "Si", "Si", "Si", "Si", "Si", "Si", "C", "C", "C", "C", "C", "C", "C", "Si", "Si", "Si", "Si", "Si", "Si", "Si", "C", "C", "C", "C", "C", "C", "C", "Si", "Si", "Si", "Si", "Si", "Si", "Si", "C", "C", "C", "C", "C", "C", "C", "Si", "Si", "Si", "Si", "Si", "Si", "Si", "C", "C", "C", "C", "C", "C", "C", "Si", "Si", "Si", "Si", "Si", "Si", "Si", "C", "C", "C", "C", "C", "C", "C", "Si", "Si", "Si", "Si", "Si", "Si", "Si", "Rh", "Rh", "Rh", "Si", "Se", "Se", "Se", "Se", "Se", "Se", "Se", "Rh", "Rh", "Rh", "Se", "Se", "Se", "Se", "Se", "Se", "Se", "Se", "Rh", "Rh", "Rh", "Se", "Se", "Se", "Se"], "cartesian_positions_angstrom": [[-4.579, -3.158, -15.578], [-1.848, -7.642, -15.61], [-7.105, -7.667, -15.566], [-1.536, -2.651, -13.514], [-3.284, -3.934, -12.681], [-3.33, -8.494, -12.672], [-6.785, -3.694, -12.665], [-7.244, -6.198, -12.68], [-1.341, -5.585, -12.666], [-5.722, -9.357, -12.654], [-4.613, -6.205, -12.626], [-1.559, -0.877, -10.422], [-3.073, -3.573, -10.425], [-7.673, -6.203, -10.426], [-1.516, -6.143, -10.386], [-6.224, -3.566, -10.385], [-6.103, -8.935, -10.38], [-4.614, -6.215, -10.343], [-7.693, -9.768, -9.816], [-3.048, -7.072, -9.782], [-6.14, -7.142, -9.78], [-4.655, -4.43, -9.781], [-1.522, -4.405, -9.738], [-7.728, -4.442, -9.74], [-3.055, -1.806, -9.736], [-7.692, -9.768, -7.883], [-6.151, -7.116, -7.873], [-4.627, -4.434, -7.873], [-3.066, -7.095, -7.873], [-1.536, -4.425, -7.86], [-7.705, -4.444, -7.86], [-3.065, -1.784, -7.858], [-4.605, -7.992, -7.259], [-6.158, -5.335, -7.259], [-3.08, -5.319, -7.259], [-7.692, -7.997, -7.256], [-4.619, -2.66, -7.256], [-9.226, -10.654, -7.256], [-1.538, -2.663, -7.223], [-7.69, -7.995, -5.352], [-6.153, -5.33, -5.354], [-4.617, -2.663, -5.352], [-4.612, -7.992, -5.354], [-3.078, -5.326, -5.354], [-1.537, -2.664, -5.338], [0.003, 0.003, -5.352], [-1.537, -4.443, -4.721], [-7.689, -4.438, -4.721], [-7.691, -9.769, -4.721], [-6.152, -7.106, -4.724], [-4.616, -4.44, -4.724], [-3.079, -1.775, -4.721], [-3.075, -7.103, -4.724], [-1.538, -4.441, -2.831], [-7.692, -4.441, -2.831], [-7.692, -9.77, -2.831], [-6.153, -7.105, -2.831], [-4.615, -4.441, -2.831], [-3.077, -1.776, -2.831], [-3.077, -7.105, -2.831], [-3.077, -3.553, -2.204], [-1.538, -0.888, -2.204], [-1.538, -6.217, -2.204], [-7.692, -6.217, -2.204], [-6.153, -3.553, -2.204], [-6.153, -8.882, -2.204], [-4.615, -6.217, -2.204], [-3.077, -3.553, -0.317], [-1.538, -0.888, -0.317], [-1.538, -6.217, -0.317], [-7.692, -6.217, -0.317], [-6.153, -3.553, -0.317], [-6.153, -8.882, -0.317], [-4.615, -6.217, -0.317], [-7.692, -7.993, 0.307], [-6.153, -5.329, 0.307], [-4.615, -2.664, 0.307], [-4.615, -7.993, 0.307], [-3.077, -5.329, 0.307], [-1.538, -2.664, 0.307], [0.0, 0.0, 0.307], [-7.692, -7.993, 2.2], [-6.153, -5.329, 2.2], [-4.615, -2.664, 2.2], [-4.615, -7.993, 2.2], [-3.077, -5.329, 2.2], [-1.538, -2.664, 2.2], [0.0, 0.0, 2.2], [-3.077, -3.553, 2.831], [-1.538, -0.888, 2.831], [-1.538, -6.217, 2.831], [-7.692, -6.217, 2.831], [-6.153, -3.553, 2.831], [-6.153, -8.882, 2.831], [-4.615, -6.217, 2.831], [-3.068, -3.555, 4.72], [-1.531, -0.883, 4.71], [-1.543, -6.212, 4.714], [-7.687, -6.231, 4.736], [-6.157, -3.559, 4.711], [-6.154, -8.874, 4.719], [-4.624, -6.228, 4.724], [-1.535, -4.447, 5.386], [-7.698, -4.455, 5.342], [-7.697, -9.766, 5.31], [-6.155, -7.113, 5.414], [-4.612, -4.452, 5.322], [-3.066, -1.766, 5.32], [-3.077, -7.097, 5.345], [-7.699, -9.777, 7.18], [-3.074, -1.753, 7.192], [-4.613, -4.45, 7.196], [-7.709, -4.456, 7.23], [-3.062, -7.096, 7.235], [-1.532, -4.461, 7.301], [-6.151, -7.113, 7.365], [-4.612, -2.651, 7.721], [-7.683, -2.688, 7.78], [-6.16, -5.294, 7.881], [-1.578, -2.662, 7.884], [-4.566, -7.994, 7.896], [-3.086, -5.327, 7.918], [-7.697, -8.053, 7.96], [-4.568, -2.875, 9.552], [-7.644, -2.756, 9.661], [-6.053, -4.795, 9.723], [-1.98, -2.684, 9.744], [-4.154, -8.036, 9.755], [-3.22, -5.035, 9.826], [-7.89, -8.58, 9.833], [-5.744, -9.186, 11.103], [-4.89, -6.255, 11.173], [-1.314, -4.328, 11.254], [-6.818, -7.269, 11.847], [-6.065, -2.441, 12.599], [-0.752, -2.307, 12.643], [-3.25, -7.189, 12.746], [-5.274, -4.592, 13.24], [-2.995, -1.929, 13.303], [-1.995, -5.339, 13.433], [-6.531, -7.507, 14.232], [-4.206, -7.987, 14.86], [-7.246, -5.275, 14.826], [-8.048, -9.299, 14.831], [-0.346, -0.412, 15.399], [-4.878, -2.618, 16.189], [-3.877, -5.91, 16.193], [-1.502, -3.383, 16.163], [-5.076, -8.885, 17.015], [-6.049, -5.577, 16.993], [-8.391, -8.1, 16.984], [-0.348, -0.411, 17.845], [-5.717, -3.522, 18.34], [-2.663, -6.165, 18.327], [-1.89, -2.221, 18.315], [-3.425, -3.963, 19.058], [-8.002, -6.177, 19.74], [-6.951, -9.61, 19.94], [-4.546, -6.903, 19.782]]}, "structure_relaxed_in_r2scan": {"lattice_angstrom": [[-7.692, -2.664, 0.0], [-1.538, -7.993, 0.0], [-2.075, -1.448, 36.082]], "species": ["Se", "Se", "Se", "Se", "Rh", "Rh", "Se", "Rh", "Se", "Se", "Se", "Si", "Si", "Si", "Si", "Si", "Si", "Si", "C", "C", "C", "C", "C", "C", "C", "Si", "Si", "Si", "Si", "Si", "Si", "Si", "C", "C", "C", "C", "C", "C", "C", "Si", "Si", "Si", "Si", "Si", "Si", "Si", "C", "C", "C", "C", "C", "C", "C", "Si", "Si", "Si", "Si", "Si", "Si", "Si", "C", "C", "C", "C", "C", "C", "C", "Si", "Si", "Si", "Si", "Si", "Si", "Si", "C", "C", "C", "C", "C", "C", "C", "Si", "Si", "Si", "Si", "Si", "Si", "Si", "C", "C", "C", "C", "C", "C", "C", "Si", "Si", "Si", "Si", "Si", "Si", "Si", "C", "C", "C", "C", "C", "C", "C", "Si", "Si", "Si", "Si", "Si", "Si", "Si", "C", "C", "C", "C", "C", "C", "C", "Si", "Si", "Si", "Si", "Si", "Si", "Si", "Rh", "Rh", "Rh", "Si", "Se", "Se", "Se", "Se", "Se", "Se", "Se", "Rh", "Rh", "Rh", "Se", "Se", "Se", "Se", "Se", "Se", "Se", "Se", "Rh", "Rh", "Rh", "Se", "Se", "Se", "Se"], "cartesian_positions_angstrom": [[-4.421, -3.108, -15.588], [-1.721, -7.619, -15.645], [-7.053, -7.605, -15.566], [-1.531, -2.646, -13.468], [-3.311, -3.913, -12.676], [-3.327, -8.47, -12.662], [-6.711, -3.738, -12.67], [-7.243, -6.242, -12.689], [-1.428, -5.622, -12.666], [-5.715, -9.293, -12.656], [-4.617, -6.226, -12.644], [-1.558, -0.872, -10.416], [-3.078, -3.572, -10.421], [-7.67, -6.209, -10.43], [-1.528, -6.148, -10.381], [-6.216, -3.574, -10.382], [-6.101, -8.926, -10.373], [-4.616, -6.218, -10.349], [-7.693, -9.768, -9.825], [-3.055, -7.072, -9.768], [-6.138, -7.14, -9.768], [-4.652, -4.436, -9.772], [-1.524, -4.407, -9.734], [-7.726, -4.445, -9.739], [-3.054, -1.802, -9.728], [-7.693, -9.77, -7.889], [-6.152, -7.119, -7.869], [-4.628, -4.432, -7.87], [-3.064, -7.096, -7.868], [-1.535, -4.425, -7.862], [-7.704, -4.445, -7.864], [-3.064, -1.785, -7.857], [-4.604, -7.992, -7.249], [-6.158, -5.336, -7.251], [-3.081, -5.318, -7.251], [-7.694, -8.0, -7.249], [-4.62, -2.658, -7.248], [-9.223, -10.656, -7.247], [-1.536, -2.664, -7.22], [-7.69, -7.996, -5.351], [-6.154, -5.332, -5.354], [-4.618, -2.664, -5.35], [-4.61, -7.992, -5.353], [-3.078, -5.325, -5.354], [-1.538, -2.664, -5.341], [0.002, 0.002, -5.349], [-1.538, -4.442, -4.718], [-7.689, -4.44, -4.718], [-7.691, -9.769, -4.719], [-6.151, -7.107, -4.721], [-4.617, -4.441, -4.721], [-3.078, -1.775, -4.718], [-3.076, -7.101, -4.721], [-1.538, -4.441, -2.831], [-7.692, -4.441, -2.831], [-7.692, -9.77, -2.831], [-6.153, -7.105, -2.831], [-4.615, -4.441, -2.831], [-3.077, -1.776, -2.831], [-3.077, -7.105, -2.831], [-3.077, -3.553, -2.204], [-1.538, -0.888, -2.204], [-1.538, -6.217, -2.204], [-7.692, -6.217, -2.204], [-6.153, -3.553, -2.204], [-6.153, -8.882, -2.204], [-4.615, -6.217, -2.204], [-3.077, -3.553, -0.317], [-1.538, -0.888, -0.317], [-1.538, -6.217, -0.317], [-7.692, -6.217, -0.317], [-6.153, -3.553, -0.317], [-6.153, -8.882, -0.317], [-4.615, -6.217, -0.317], [-7.692, -7.993, 0.307], [-6.153, -5.329, 0.307], [-4.615, -2.664, 0.307], [-4.615, -7.993, 0.307], [-3.077, -5.329, 0.307], [-1.538, -2.664, 0.307], [0.0, 0.0, 0.307], [-7.692, -7.993, 2.2], [-6.153, -5.329, 2.2], [-4.615, -2.664, 2.2], [-4.615, -7.993, 2.2], [-3.077, -5.329, 2.2], [-1.538, -2.664, 2.2], [0.0, 0.0, 2.2], [-3.077, -3.553, 2.831], [-1.538, -0.888, 2.831], [-1.538, -6.217, 2.831], [-7.692, -6.217, 2.831], [-6.153, -3.553, 2.831], [-6.153, -8.882, 2.831], [-4.615, -6.217, 2.831], [-3.064, -3.551, 4.722], [-1.531, -0.879, 4.71], [-1.544, -6.213, 4.714], [-7.68, -6.229, 4.738], [-6.157, -3.561, 4.711], [-6.151, -8.873, 4.719], [-4.63, -6.23, 4.724], [-1.528, -4.446, 5.38], [-7.7, -4.453, 5.34], [-7.695, -9.766, 5.303], [-6.154, -7.118, 5.424], [-4.607, -4.451, 5.318], [-3.064, -1.761, 5.323], [-3.082, -7.093, 5.342], [-7.697, -9.78, 7.167], [-3.07, -1.751, 7.194], [-4.617, -4.448, 7.188], [-7.711, -4.456, 7.228], [-3.063, -7.09, 7.228], [-1.529, -4.461, 7.298], [-6.145, -7.109, 7.376], [-4.61, -2.65, 7.717], [-7.683, -2.686, 7.766], [-6.161, -5.288, 7.889], [-1.583, -2.662, 7.892], [-4.557, -7.989, 7.91], [-3.085, -5.318, 7.909], [-7.691, -8.062, 7.951], [-4.603, -2.867, 9.55], [-7.651, -2.767, 9.652], [-6.068, -4.786, 9.736], [-2.0, -2.701, 9.753], [-4.129, -8.001, 9.775], [-3.194, -5.043, 9.812], [-7.884, -8.615, 9.814], [-5.676, -9.28, 11.139], [-4.844, -6.157, 11.217], [-1.294, -4.344, 11.24], [-6.76, -7.293, 11.721], [-5.969, -2.448, 12.582], [-0.702, -2.32, 12.65], [-3.219, -7.205, 12.748], [-5.211, -4.609, 13.245], [-2.936, -1.983, 13.34], [-1.91, -5.381, 13.43], [-6.467, -7.515, 14.199], [-4.149, -7.994, 14.872], [-7.191, -5.286, 14.824], [-7.975, -9.315, 14.839], [-0.287, -0.423, 15.403], [-4.82, -2.626, 16.211], [-3.816, -5.913, 16.184], [-1.44, -3.398, 16.146], [-4.997, -8.895, 17.04], [-5.993, -5.559, 16.992], [-8.351, -8.126, 16.981], [-0.284, -0.426, 17.851], [-5.671, -3.499, 18.358], [-2.639, -6.2, 18.332], [-1.784, -2.255, 18.304], [-3.365, -3.977, 19.113], [-7.851, -6.225, 19.66], [-6.95, -9.551, 19.909], [-4.529, -7.011, 19.7]]}}], "notes_on_the_results": {"notes": ["the search could add or remove atoms at the chemical potentials given, as if from a reservoir, and the interface energy includes what that gained; had the two crystals been their only source, with pure elements left over, the same cells would give 1.89 J/m², or less if those elements reacted in turn"]}, "run_times": ["structure search with the learned potential PET-MAD, 4 runs (159 to 175 atoms): 447 to 1,811 s each on 16 vCPUs (AMD EPYC, Intel Xeon).", "r²SCAN relaxation in our DFT code, 4 runs (159 to 175 atoms): 243 to 430 s each on 16 vCPUs (Intel Xeon).", "r²SCAN single point in our DFT code (173 atoms): 690 s on 16 vCPUs (Intel Xeon).", "r²SCAN single point in our DFT code, 3 runs (159 to 175 atoms): 215 to 246 s each on 16 vCPUs (Intel Xeon)."]}